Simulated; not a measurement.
{"formula": "LiHoSe2", "space_group": "R-3m", "property": "phonon spectrum", "method": {"name": "harmonic phonons by finite displacements in r²SCAN", "program": "Our DFT code for the forces and phonopy 4.13 for the interpolation, with our own scripts for the force constants and sums", "known_error": "In our tests of r²SCAN on insulators without moments, the highest optical frequency at Γ, without any longitudinal shift, was typically 1.3% from the measured one (91 crystals) and the entropy at 298 K 1.2% (62), with nine in ten within about 6 and 4%, but one soft polar mode was 30% too low."}, "notes": ["The force constants are from frozen waves at 13 distinct wavevectors, on a superlattice that is at least 16 Å across.", "The LO–TO splitting is from Born charges and ε∞ found by perturbation theory in our DFT code with r²SCAN.", "The optical frequencies at Γ are without the shift of the longitudinal modes.", "The sums over the modes are given whether or not the crystal survives to each temperature, and leave out anharmonicity and thermal expansion.", "The sums also lack the part of the 4f electrons that are held in the core.", "An instability between the calculated wavevectors could be missed, as could a weak one to a uniform strain.", "The Debye temperature is that of a Debye spectrum with the same mean frequency, and can lie far from the usual one, which rests on the sound waves.", "The dispersion's lines are in the reciprocal axes of the conventional cell, and run from Γ up to the wave that doubles the primitive cell. A point with * is interpolated, which is least sure for the lowest branches, and can make a real mode imaginary. At ζ = 0 the longitudinal modes have their shift for that direction.", "Wavevectors q are in the reciprocal axes of the conventional cell.", "Our tests of these vibrations against measurement had no crystal with a partly filled 4f shell in the core.", "The remaining notes are on the crystal's structure and ground state.", "Ho is calculated as trivalent, with its 4f electrons held in the core, so their moment and levels are left out. Its PAW file is pslibrary's, regenerated with an added f projector that was set by agreement with VASP.", "The gap in r²SCAN is typically 20 to 30% too narrow, by our tests."], "caution": "The crystal's structure or ground state is in some doubt; see the notes after the results.", "structure": {"cell": {"a": 4.036, "c": 19.444}, "sites": [["Li", "3a", 0, 0, 0], ["Ho", "3b", 0, 0, 0.5], ["Se", "6c", 0, 0, 0.2501]], "relaxed_in": "r²SCAN", "starting_structure": "a calculated one from the Materials Project"}, "values": {"has_imaginary_modes": false, "highest_frequency_cm-1": 318, "optical_frequencies_at_gamma_cm-1": [119, 119, 132, 132, 147, 153, 153, 173, 250], "highest_longitudinal_frequency_at_gamma_cm-1": 317, "frequencies_at_zone_boundary_cm-1": {"q = (0, 0, 3/2)": [30, 30, 61, 115, 115, 127, 127, 156, 160, 160, 209, 318], "q = (0, 1/2, 1)": [58, 72, 101, 130, 132, 132, 147, 156, 163, 173, 175, 246], "q = (1/2, 0, 1/2)": [67, 71, 111, 129, 134, 144, 156, 157, 168, 171, 176, 219]}, "dispersion_cm-1": {"(ζ, 0, 0)": {"ζ = 0": [0, 0, 0, 119, 125, 132, 132, 147, 153, 173, 250, 256], "ζ = 3/8*": [62, 66, 104, 126, 133, 138, 155, 157, 162, 163, 188, 237], "ζ = 3/4": [49, 55, 83, 124, 132, 141, 148, 153, 155, 163, 204, 226], "ζ = 9/8*": [38, 45, 56, 115, 127, 129, 136, 153, 157, 163, 214, 285], "ζ = 3/2": [58, 72, 101, 130, 132, 132, 147, 156, 163, 173, 175, 246]}, "(ζ, ζ, 0)": {"ζ = 0": [0, 0, 0, 119, 125, 132, 132, 147, 153, 173, 250, 256], "ζ = 1/6*": [51, 63, 89, 125, 135, 145, 146, 149, 156, 165, 205, 239], "ζ = 1/4": [64, 85, 101, 129, 143, 150, 154, 158, 163, 163, 183, 217], "ζ = 1/3*": [63, 99, 100, 135, 139, 147, 157, 158, 169, 176, 193, 194], "ζ = 1/2": [58, 72, 101, 130, 132, 132, 147, 156, 163, 173, 175, 246]}, "(0, 0, ζ)": {"ζ = 0": [0, 0, 0, 119, 119, 132, 132, 153, 153, 173, 205, 317], "ζ = 3/8*": [11, 11, 22, 118, 118, 131, 131, 154, 154, 171, 206, 317], "ζ = 3/4": [21, 21, 41, 117, 117, 129, 129, 157, 157, 165, 207, 317], "ζ = 9/8*": [28, 28, 56, 115, 115, 127, 127, 159, 159, 159, 209, 318], "ζ = 3/2": [30, 30, 61, 115, 115, 127, 127, 156, 160, 160, 209, 318]}}, "density_of_states": {"bin_width_cm-1": 20, "percent_of_modes": [0, 1, 7, 8, 5, 4, 19, 26, 14, 4, 5, 3, 2, 0, 0, 0]}, "mean_frequency_cm-1": 139, "mean_frequency_by_element_cm-1": {"Li": 181, "Ho": 103, "Se": 137}, "debye_temperature_of_the_mean_frequency_K": 268, "widest_gap_cm-1": 0, "zero_point_energy_meV_per_atom": 25.9, "vibrational_free_energy_meV_per_atom": {"50 K": 25, "100 K": 21, "200 K": -2, "298 K": -35, "600 K": -182, "1000 K": -436}, "vibrational_entropy_J_per_K_mol_atoms": {"50 K": 4.4, "100 K": 13.7, "200 K": 28.0, "298 K": 37.4, "600 K": 54.4, "1000 K": 67.1}, "isochoric_heat_capacity_J_per_K_mol_atoms": {"50 K": 8.7, "100 K": 17.8, "200 K": 22.8, "298 K": 23.9, "600 K": 24.7, "1000 K": 24.8}, "isochoric_specific_heat_at_298_K_J_per_g_K": 0.29, "mean_on_site_force_constant_N_per_m": {"Li": 14, "Ho": 127, "Se": 93}, "rms_displacement_along_one_axis_at_298_K_Å": {"Li": 0.199, "Ho": 0.093, "Se": 0.093}, "rms_displacement_along_one_axis_at_0_K_Å": {"Li": 0.119, "Ho": 0.036, "Se": 0.042}, "rms_displacement_by_axis_at_298_K_Å": {"Li": {"c": 0.185, "perpendicular to c": 0.205}, "Ho": {"c": 0.107, "perpendicular to c": 0.086}, "Se": {"c": 0.095, "perpendicular to c": 0.092}}}, "ground_state": {"method": "r²SCAN", "program": "our DFT code", "energy_above_hull_meV_per_atom": 0, "magnetic_order_without_4f_moments": "none"}, "notes_on_the_results": {"notes": ["The zone's boundary is listed only where a wave doubles the cell. The softest mode there has 58% of its kinetic energy on Ho and 42% on Se, and moves the atoms mostly perpendicular to c. Ho moves furthest.", "The spectrum has no gap wider than 6 cm⁻¹.", "The remaining notes are on the crystal's structure and ground state.", "Learned potentials relaxed some other structures of this formula and put them higher, and DFT didn't calculate them, so one may still be lower."]}, "run_times": {"this_property": ["Our DFT code, r²SCAN single point, 19 runs: from 8 s (4 atoms, 256 k-points) to 34 s (8 atoms, 128 k-points) on 4 vCPUs (AMD EPYC), summing to 8.3 min.", "Our DFT code, r²SCAN single point, 35 runs (16 atoms, 64 k-points): 15 to 34 s each on 16 vCPUs (AMD EPYC), summing to 11 min.", "Our DFT code, r²SCAN DFPT permittivity and Born charges with their ground state (4 atoms, 108 k-points, 864-point k-mesh for the field's response in a reduced basis, 1,176-point k-mesh for the sum of the electric susceptibility): 3.4 min on 4 vCPUs (AMD EPYC).", "phonopy, phonon spectrum and thermal properties from given force constants (4 atoms): 2 s on 4 vCPUs (AMD EPYC).", "phonopy, phonon density of states from given force constants (4 atoms): 3 s on 4 vCPUs (AMD EPYC).", "phonopy, phonon dispersion from given force constants (4 atoms): 2 s on 4 vCPUs (AMD EPYC).", "Together these used 3.8 vCPU-hours."]}}